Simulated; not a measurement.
{"formula": "La3Ge3Si", "space_group": "Imm2", "property": "orbital make-up of the electronic states", "method": {"name": "r²SCAN, with Löwdin's projections of the states", "program": "our DFT code", "known_error": "In our tests on 61 crystals, our DFT code and VASP agreed within 0.05 eV on a centre and 1 point on a share nine times in ten, but another choice of orbitals often changes a share by 10 to 60% of itself, and typically moves a centre by 0.1 eV, or by 0.3 for an early metal's d and 0.7 for a metal's p."}, "notes": ["Our DFT code projects the states on free atoms' orbitals, made orthogonal by Löwdin's method, and our own script averages over energy, so counts and shares are approximate.", "A shell's centre is the mean energy of the middle 80% of its filled states, over all its element's atoms, and its marks are the means around their 10% and 90% points. Its count includes its share of the bonds, so a formally empty shell has one too.", "Energies are from the Fermi level, and states are counted down to −12 eV, or −17 for La 5d, Ge 4s, Ge 4p and Si 3p. A shell may have gaps between its marks, so its centre is a mean and needn't be a level. Weight in a distant band can pull a mark far out, and the centre too.", "Densities of states are of both spins, and are converged to about 5%, except beside narrow peaks and in dips. Those at the Fermi level are averaged over about 0.1 eV, so beside a steep edge they take in its tail.", "The rest of the states lies in shells that aren't named, such as most elements' outer s, or in no orbital, as between the atoms. Most metals' empty p shells aren't projected on, so their neighbours' counts and shares take in part of that weight.", "The d shell of La is wide enough to take in part of the neighbours' states, so its weight in the filled states and at the Fermi level can be too high.", "The f shell of La is empty in the free atom, so its count is mixed in from other states, and its weight in the filled states and at the Fermi level depends much on the projection."], "structure": {"cell": {"a": 4.104, "b": 4.623, "c": 18.581}, "sites": [["La", "2a", 0, 0, 0], ["La", "2a", 0, 0, 0.36], ["La", "2b", 0, 0.5, 0.6783], ["Ge", "2a", 0, 0, 0.5335], ["Ge", "2a", 0, 0, 0.8303], ["Ge", "2b", 0, 0.5, 0.2435], ["Si", "2b", 0, 0.5, 0.1131]], "relaxed_in": "r²SCAN", "starting_structure": "a calculated one from the Alexandria database"}, "values": {"filled_shells": {"La 5d": {"electrons_per_atom": 2.2, "centre_eV": -2.0, "lower_mark_eV": -7.2, "upper_mark_eV": -0.2}, "La 4f": {"electrons_per_atom": 0.1, "centre_eV": -1.59, "lower_mark_eV": -5.4, "upper_mark_eV": -0.2}, "Ge 4s": {"electrons_per_atom": 1.3, "centre_eV": -8.68, "lower_mark_eV": -10.7, "upper_mark_eV": -4.6}, "Ge 4p": {"electrons_per_atom": 2.7, "centre_eV": -2.85, "lower_mark_eV": -6.7, "upper_mark_eV": -1.0}, "Si 3p": {"electrons_per_atom": 2.7, "centre_eV": -3.41, "lower_mark_eV": -8.5, "upper_mark_eV": -1.1}}, "states_at_the_fermi_level_per_eV_per_atom": 0.5, "mean_states_per_eV_per_atom_in_ranges_from_the_fermi_level": {"−1.5 to 0 eV": 0.5, "−0.3 to 0 eV": 0.68, "0 to 0.3 eV": 0.44, "0 to 1.5 eV": 0.65}, "shares_at_the_fermi_level_percent": {"La 5d": 53, "Ge 4p": 23, "La 4f": 8, "Si 3p": 6, "Ge 4s": 3, "the rest": 7}, "states_at_the_fermi_level_per_eV_per_atom_of_its_element": {"La 5d": 0.62, "La 4f": 0.094, "Ge 4s": 0.03, "Ge 4p": 0.27, "Si 3p": 0.21}}, "ground_state": {"method": "r²SCAN", "program": "our DFT code", "energy_above_hull_meV_per_atom": 36, "magnetic_order": "none"}, "notes_on_the_results": {"notes": ["Within 1.5 eV of the Fermi level the density of states, per eV and atom and averaged over about 0.1 eV, is highest (0.90) at +1.25 eV. Within 1.5 eV of the Fermi level it is lowest (0.35) at −1.10 eV."]}, "run_times": {"this_property": ["Our DFT code, r²SCAN single point with density of states (7 atoms, 9×9×9 k-mesh, 16×16×16 k-mesh for the density of states): 95 s on 16 vCPUs (Intel Xeon)."]}}